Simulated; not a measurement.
{"property": "capture of carriers at a defect's level", "host": "α-quartz SiO₂", "formula": "SiO2", "space_group": "P3_221", "defect": "Al on a site of Si next to C on a site of O", "symbol": "Al_Si–C_O", "level": "(+3/+2)", "series": ["Capture at the levels of Al_Si–C_O in α-quartz SiO₂", "Capture at the (+3/+2) level of Al_Si in α-quartz SiO₂, alone and with a neighbouring defect", "Capture at the (+3/+2) level of C_O in α-quartz SiO₂, alone and with a neighbouring defect"], "method": "Every value is calculated by DFT, and not measured, in our plane-wave PAW DFT code. Each is under its method's name: the screened hybrid HSE06; DD-r²SCAN, which is r²SCAN with a share of 1/ε∞ = 0.417 of unscreened exact exchange; the middle-range hybrid HISS; or plain r²SCAN, whose gap is too narrow. The cell has 144 sites, on r²SCAN's lattice, with one mean-value k-point and smooth cutoffs centred on 510 eV (HSE06 and HISS) and 540 eV (DD-r²SCAN and r²SCAN). Each charge's start came from a search of many sites, shapes and spins in r²SCAN and HSE06, on an earlier build. HSE06 relaxed those starts. To find two states that a downhill path joins, one charge's structure is then given the other charge and relaxed. Each method relaxed both states at those spins, and followed each along the line through the minima, with closed shells kept unpolarised. Lower electronic states were searched for at both minima's structures, and not at the other points. The points take a looser SCF tolerance than the default, which moved a test's energy by under 0.2 meV. Where the carrier leaves its orbital on the defect, the difference of the two curves is extended as a straight line. Levels have Kumagai and Oba's correction (Phys. Rev. B 89, 195205), and count from that method's own band edges. The ions beyond the cell are added, as a second vibration that a point charge displaces, to the relaxation energies, Huang–Rhys factors, light, barriers and cross-sections. Cross-sections follow Alkauskas, Yan and Van de Walle (Phys. Rev. B 90, 075202), on each method's anharmonic curves. All take HSE06's electron–phonon coupling with the bands within 26 meV of the edge, uncorrected for the cell's charge, and a point charge's Sommerfeld factor at HSE06's harmonic mean mass. That analysis is by our own code. There is no spin–orbit coupling, dispersion term, vibrational entropy or narrowing of the gap by vibrations.", "lab_check": {"result": "This kind missed most of the marks that were set before it was compared with measurements. Only its levels passed. The figures are HSE06's, mostly for Si, Ge and GaN, and no gate oxide or silicon nitride was checked.", "levels": "Passed in HSE06 and DD-r²SCAN, and missed in the other two. 55 of 57 were found, and missed by 0.13 eV on average (10% of the gap), and by up to 0.67. DD-r²SCAN's missed by 0.13, HISS's by 0.18 and r²SCAN's by 0.28. Differences within a host missed by 0.14 eV, which is 90% of their mean size, though those over 0.2 eV had the right sign in 93% of pairs. The only three in oxides (Ga₂O₃ and ZnO) were all about 0.4 eV too shallow (34 to 71% of their depth). HSE06's gaps of GaN and AlN are 8% too narrow, and the other hybrids' 5 to 16% too wide. Oxides' gaps may be further off.", "relaxation_energies": "Missed. 20 were too large by 0.17 eV on average (53% of the measured mean), as an offset and not a factor, and the other hybrids' were larger still. In GaN about 0.07 eV of that comes from how the measured ones are defined. Changes within a host were good to 28%, and those over 0.1 eV had the right sign in 96% of pairs. Ten phonon energies were 37% too low, largely as they leave out the ions beyond the cell.", "light": "Missed. All 16 energies were too low, by 0.45 eV on average (17%; DD-r²SCAN's missed by 12% and HISS's by 11%) and by up to 1.3 in ZnO, though changes over 0.2 eV within a host all had the right sign. Ten widths in GaN were within 11% on average, but their order was unreliable.", "cross_sections": "Missed badly. 30 of 44 got a value. The 16 that release under three times their relaxation energy were off by a median factor of 10, and by up to 10⁵. The other 14 were off by a median factor of about 6,000, and by up to 10¹⁰ or more, nearly all too low, as were all 7 at attractive centres.", "barriers": "Missed. The cross-sections' own had a value for only 11, which missed by 0.02 eV on average, or as much as their size. Of the 16 classical barriers on the curves, 8 were under 0.1 eV, and the rest were 0.12 to 2.3 eV. So a high barrier or a small cross-section here doesn't show that the real capture is slow."}, "known_error": "A random sample, of 69 levels of 25 defects, was repeated in HSE06 in a cell about twice as large, at one k-point. In gaps over 2 eV the levels moved by 0.3% of the gap on average, the relaxation energies by 1.5% of their mean and the barriers by 5% of theirs. In narrower gaps those were 1.3%, 7% and 27%, the last mostly in a few cases. Cross-sections typically moved under twofold, but at worst by over 10⁵ (in Ge). By the later, fuller set of those repeats, about one in nine distances between the minima, and one in seven Huang–Rhys factors, moved by 10% or more. Searching 26 crossings in all coordinates changed their barriers by about 20% of their mean, and lowered 5 by over 0.1 eV. In a small cell, VASP's HSE06 repeated 172 sums of the two relaxation energies to 0.3% of their mean in the wider gaps, and to 0.5% in the narrower. In one more it ended in another electronic state, and was 55% higher. A barrier that rests on an extended curve is rough. Searching 61 defects again, with three times the random moves, found a lower state at 7 of their 183 stable charges (4%).", "definitions": "Q is the mass-weighted distance along the straight line from the higher charge's minimum (x = 0) to the lower's (x = 1). A charge's relaxation energy is its energy at the other's structure above its own minimum. Its phonon energy is from the cell's curvature along Q about that minimum, and its Huang–Rhys factor counts the phonons in its relaxation. A barrier on the curves is the least classical energy at which the two states meet, with the carrier at its band's edge. Tunnelling or a crossing off the line can make a real activation energy far lower, and a repulsive centre's field adds to it. Marcus's is (released − λ)²/4λ, for the mean relaxation energy λ, where the two are within twofold. A capture is inverted if it releases more than the final charge's relaxation energy. Light's energies are vertical ones, between the level and that band's edge. They're given where they lie in the gap and both charges keep the carrier on the defect, and don't show that it glows. A width is at half height, for a Gaussian. It takes one vibration along the line for all those in the cell, and so is narrower than they would give wherever soft and stiff ones both take part. A cross-section is for direct capture by many phonons alone, into one final structure, and is the coefficient over √(3kT/m), with the density-of-states mass. It leaves out capture through excited or hydrogen-like states, other vibrations, Auger capture and light, so a real one can be far larger. The carrier is taken to be in its band, though many oxides trap holes by themselves. A host's atom between the sites, with an empty site beside it, has sometimes just swung aside by about 1 Å, with its bonds whole. A small v is a vacancy.", "notes_with_values_in_HSE06_unless_they_name_another_method": ["Some of these results are doubtful; see the notes after them."], "band_gap_eV": {"HSE06": 7.82, "DD-r²SCAN": 10.58, "HISS": 8.97, "r²SCAN": 6.61}, "level_above_valence_band_eV": {"HSE06": 2.21, "DD-r²SCAN": 3.75, "HISS": 2.77, "r²SCAN": 1.27}, "distance_between_the_minima_u½Å": {"HSE06": 8.72, "DD-r²SCAN": 9.24, "HISS": 8.93, "r²SCAN": 8.65}, "longest_move_of_an_atom_Å": {"HSE06": 0.79, "DD-r²SCAN": 0.81, "HISS": 0.79, "r²SCAN": 0.8}, "part_of_each_relaxation_energy_from_ions_beyond_the_cell_eV": 0.33, "states": [{"charge": 3, "net_spin_μB": 0, "structure_in_HSE06": "One O lies between the sites, with 1 C at 1.11 Å, 8 O at 2.79 to 3.45 Å, 2 Si at 3.09 to 3.15 Å and 1 Al at 3.34 Å. One C lies 0.52 Å from a 2-fold site of O, with 1 O at 1.11 Å and 1 Si at 2.00 Å. One Al lies between the sites, with 4 O at 1.67 to 1.95 Å and 1 Si at 2.62 Å. A 4-fold site of Si is empty, 1.41 Å from the O, 1.72 Å from the C and 2.02 Å from the Al. A 2-fold site of O is empty, 1.44 Å from the O, 2.41 Å from the C and 2.82 Å from the Al. The two empty sites are 1.62 Å apart. Only an atom's twelve nearest neighbours are counted, and others may be as near as the last.", "relaxation_energy_eV": {"HSE06": 2.92, "DD-r²SCAN": 3.2, "HISS": 3.1, "r²SCAN": 2.61}, "phonon_energy_meV": {"HSE06": 19, "DD-r²SCAN": 18, "HISS": 18, "r²SCAN": 19}, "Huang_Rhys_factor": {"HSE06": 140.0, "DD-r²SCAN": 160.0, "HISS": 150.0, "r²SCAN": 120.0}}, {"charge": 2, "net_spin_μB": 1, "structure_in_HSE06": "One C lies 0.98 Å from a 2-fold site of O, with 1 O at 1.22 Å and 1 Si at 2.06 Å. One Al lies between the sites, with 4 O at 1.66 to 1.93 Å and 1 Si at 2.62 Å. A 4-fold site of Si is empty, 1.56 Å from the C and 2.06 Å from the Al. Those two atoms are 3.60 Å apart.", "relaxation_energy_eV": {"HSE06": 2.48, "DD-r²SCAN": 2.73, "HISS": 2.72, "r²SCAN": 2.29}, "phonon_energy_meV": {"HSE06": 38, "DD-r²SCAN": 40, "HISS": 39, "r²SCAN": 38}, "Huang_Rhys_factor": {"HSE06": 59.0, "DD-r²SCAN": 63.0, "HISS": 63.0, "r²SCAN": 54.0}}], "electron_capture": {"reaction": "Al_Si–C_O(+3) + e⁻ → Al_Si–C_O(+2)", "centre": "attractive", "energy_released_eV": {"HSE06": 5.62, "DD-r²SCAN": 6.84, "HISS": 6.21, "r²SCAN": 5.34}, "barrier_on_the_curves_eV": {"HSE06": "not found, as the level stops moving", "DD-r²SCAN": "not found, as the level stops moving", "HISS": "not found, as the level stops moving", "r²SCAN": "not found, as the level stops moving"}, "Marcus's_barrier_eV": {"HSE06": 0.78, "DD-r²SCAN": 1.26, "HISS": 0.93, "r²SCAN": 0.85}, "emitted_light_eV": {"HSE06": 3.13, "DD-r²SCAN": 4.11, "HISS": 3.49, "r²SCAN": 3.04}, "absorbed_light_that_frees_the_carrier_eV": {"DD-r²SCAN": 10.04}, "no_cross_section": "The curves give none."}, "hole_capture": {"reaction": "Al_Si–C_O(+2) + h⁺ → Al_Si–C_O(+3)", "centre": "repulsive", "energy_released_eV": {"HSE06": 2.21, "DD-r²SCAN": 3.75, "HISS": 2.77, "r²SCAN": 1.27}, "barrier_on_the_curves_eV": {"HSE06": 0.09, "DD-r²SCAN": 0.05, "HISS": 0.02}, "Marcus's_barrier_eV": {"HSE06": 0.02, "DD-r²SCAN": 0.05, "HISS": 0.0, "r²SCAN": 0.14}, "emitted_light_eV": {"DD-r²SCAN": 0.54}, "absorbed_light_that_frees_the_carrier_eV": {"HSE06": 4.69, "DD-r²SCAN": 6.47, "HISS": 5.48, "r²SCAN": 3.56}, "doubts_on_the_cross_section": "In HSE06, DD-r²SCAN, HISS and r²SCAN the curves cross close to the minimum at which the coupling was taken, where a coupling that is linear in the move vanishes, so the cross-section may be off tenfold or more, mostly by being too small. A point charge overstates the repulsion of so heavy or weakly screened a carrier.", "direct_multiphonon_cross_section_at_300_K_cm²": {"HSE06": "under 1e-24", "DD-r²SCAN": "under 1e-24", "HISS": "under 1e-24", "r²SCAN": "under 1e-24"}, "in_HSE06": {"coupling_eV_per_u½Å": 0.0068, "coupling_taken_at": "Al_Si–C_O(+2)", "Sommerfeld_factor_at_300_K": 9.7e-17}}, "agreement_between_methods": {"the_level_lies": {"in the gap's lower half": "HSE06, DD-r²SCAN, HISS and r²SCAN"}, "the_electron's_capture_is": {"inverted": "HSE06, DD-r²SCAN, HISS and r²SCAN"}, "the_hole's_capture_is": {"not inverted": "HSE06, HISS and r²SCAN", "inverted": "DD-r²SCAN"}, "range_of_λ_among_the_hybrids_as_percent_of_its_mean": 9}, "atoms_in_HSE06": {"orbital_that_takes_the_carrier": "By Löwdin's projections at x = 0.43 and one k-point, which can make like atoms differ, it has 60% on C1 (mostly p), 26% on O1 (mostly p) and 5% on Si1 (mostly p), and 0% on the half of the atoms that is furthest from the defect.", "bonds_and_near_distances_that_change_most_Å_from_+3_to_+2": ["Si2–O1 3.154 → 1.849", "O1–C1 1.107 → 1.219", "C1–Si1 1.996 → 2.062", "Si2–O6 1.549 → 1.598", "O8–Si1 1.555 → 1.588", "Si2–O7 1.554 → 1.584"], "columns": "atom | place at x = 0, in Å from the defect's middle | move to x = 1, in Å | moments at x = 0 and 1, in μB | Bader charges likewise", "nearest_atoms": ["C1 | 0.99 -0.75 1.03 | 0.11 0.53 -0.32 | 0.00 0.62 | 1.11 0.57", "Al1 | -2.21 0.31 -0.54 | -0.04 0.02 0.01 | 0.00 0.00 | 2.58 2.58", "O1 | 1.01 0.10 0.33 | 0.08 0.05 -0.77 | 0.00 0.17 | -1.10 -1.34", "O2 | -1.46 -1.17 -0.77 | -0.11 -0.01 0.02 | 0.00 0.00 | -1.68 -1.68", "O3 | -1.53 1.19 0.71 | 0.03 -0.01 0.00 | 0.00 0.00 | -1.68 -1.68", "O4 | -4.05 0.56 -0.72 | -0.04 0.03 0.03 | 0.00 0.00 | -1.70 -1.71", "O5 | -2.36 1.53 -2.04 | -0.04 0.01 0.03 | 0.00 0.00 | -1.70 -1.70", "Si1 | 1.17 -2.44 2.08 | -0.02 0.42 -0.35 | 0.00 0.09 | 3.31 3.26", "Si2 | 1.30 2.39 -1.83 | 0.00 -0.67 0.40 | 0.00 0.02 | 3.28 3.33", "O6 | 0.02 2.22 -2.69 | 0.00 -0.37 0.31 | 0.00 0.00 | -1.66 -1.67", "O7 | 2.61 1.69 -2.29 | 0.00 -0.28 0.03 | 0.00 0.00 | -1.65 -1.66", "O8 | 0.00 -2.54 3.10 | -0.09 0.34 -0.41 | 0.00 0.00 | -1.66 -1.67"]}, "curves_in_HSE06": {"columns": "x | Q in u½Å | the cell's energy in eV above its own minimum, of Al_Si–C_O(+3) | of Al_Si–C_O(+2). Brackets mark a point that the curve leaves out, as one charge's electrons are changing their state there or before it, and a dash one that wasn't obtained.", "points": ["-0.70 | -6.08 | 2.615 | –", "-0.54 | -4.69 | 1.427 | (2.942)", "-0.38 | -3.31 | 0.639 | (2.431)", "-0.23 | -1.99 | 0.203 | (2.220)", "0.00 | 0.00 | 0.000 | (2.152)", "0.14 | 1.25 | 0.058 | 2.026", "0.29 | 2.49 | 0.211 | 1.819", "0.43 | 3.74 | 0.445 | 1.480", "0.57 | 4.98 | 0.769 | 1.042", "0.71 | 6.23 | 1.207 | 0.582", "0.86 | 7.47 | 1.790 | 0.185", "1.00 | 8.72 | 2.590 | 0.000", "1.13 | 9.87 | 3.675 | 0.269", "1.19 | 10.39 | 4.338 | 0.633", "1.27 | 11.06 | (5.461) | 1.451", "1.34 | 11.66 | (6.867) | 2.662"]}, "host_crystal": {"primitive_cell_Å": ["4.9192 0.0000 0.0000", "-2.4596 4.2602 0.0000", "0.0000 0.0000 5.4160"], "supercell_matrix": [[-2, 1, 0], [-2, -3, 0], [2, 1, 2]], "nearest_image_Å": 13, "means_over_directions_in_r²SCAN": {"optical_permittivity": 2.4, "static_permittivity": 4.5, "mean_longitudinal_optical_phonon_meV": 124}, "masses_of_one_band_and_valley_in_HSE06": {"electron": {"density_of_states": 0.49, "harmonic_mean": 0.49}, "hole": {"density_of_states": 4.2, "harmonic_mean": 3.0}}}, "notes_on_the_results": {"notes_with_values_in_HSE06_unless_they_name_another_method": ["In Al_Si–C_O(+3), Al has left its site.", "In Al_Si–C_O(+2), Al has left its site.", "Al_Si–C_O(+2) is never the lowest charge (a negative U), by at least 0.14 eV: +3 and +1 are equal at 2.07 eV from the valence band's edge.", "In HSE06, DD-r²SCAN, HISS and r²SCAN the charge correction of Al_Si–C_O(+3) is large or fits poorly, so the level is less sure.", "In HSE06, DD-r²SCAN, HISS and r²SCAN the level stops moving along the line before it reaches the conduction band. An excited state, which an extended curve may follow, or other motions could still take it there, so this doesn't show that electrons are captured slowly.", "In HSE06 and r²SCAN the carrier changes its orbital on the defect between the minima. The curves keep to one orbital, so barriers beyond that change are less sure.", "In HSE06, DD-r²SCAN, HISS and r²SCAN an atom moves by over 0.6 Å, so one straight vibration describes the change only roughly.", "A level that involves a strongly relaxed state can depend on the cell. "]}, "run_times": ["HSE06 relaxation and search for lower electronic states in our DFT code, 3 runs (144 atoms): 20 to 29 s each on one H100.", "HSE06 in our DFT code: both charges' relaxations, the points of both curves, and the searches for lower electronic states (144 atoms): 185 s on one H100.", "HSE06 relaxation of the perfect supercell, and band edges in the primitive cell, in our DFT code (144 atoms): 15 s on one H200.", "HSE06 electron–phonon couplings with the band edges in our DFT code (144 atoms): 107 s on one H100.", "DD-r²SCAN in our DFT code: both charges' relaxations, the points of both curves, and the searches for lower electronic states (144 atoms): 233 s on one H100.", "DD-r²SCAN relaxation of the perfect supercell, and band edges in the primitive cell, in our DFT code (144 atoms): 14 s on one H200.", "HISS in our DFT code: both charges' relaxations, the points of both curves, and the searches for lower electronic states (144 atoms): 210 s on one H100.", "HISS relaxation of the perfect supercell, and band edges in the primitive cell, in our DFT code (144 atoms): 24 s on one H200.", "r²SCAN in our DFT code: both charges' relaxations, the points of both curves, and the searches for lower electronic states (144 atoms): 753 s on 32 vCPUs (Intel Xeon 6975P-C).", "r²SCAN relaxation of the perfect supercell, and band edges in the primitive cell, in our DFT code (144 atoms): 10 s on 32 vCPUs (AMD EPYC)."]}